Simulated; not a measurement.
{"formula": "Ba2InSbO6", "space_group": "Fm-3m", "property": "orbital make-up of the electronic states", "method": {"name": "r²SCAN, with Löwdin's projections of the states", "program": "our DFT code", "known_error": "In our tests on 61 crystals, our DFT code and VASP agreed within 0.05 eV on a centre and 1 point on a share nine times in ten, but another choice of orbitals often changes a share by 10 to 60% of itself, and typically moves a centre by 0.1 eV, or by 0.3 for an early metal's d and 0.7 for a metal's p."}, "notes": ["Our DFT code projects the states on free atoms' orbitals, made orthogonal by Löwdin's method, and our own script averages over energy, so counts and shares are approximate.", "A shell's centre is the mean energy of the middle 80% of its filled states, over all its element's atoms, and its marks are the means around their 10% and 90% points. Its count includes its share of the bonds, so a formally empty shell has one too.", "What a shell has below the lowest energy that is counted, as in the 2s bands of N, O and F, is left out, so its count can be short.", "Energies are from the valence-band top, and states are counted down to −12 eV, or −17 for Ba 5p, In 5s and Sb 5s. A shell may have gaps between its marks, so its centre is a mean and needn't be a level. Weight in a distant band can pull a mark far out, and the centre too.", "The shares of the highest filled and the lowest empty state are means over any states that are degenerate with them. Those within 0.3 eV can differ, since a flatter band nearby can outweigh that state.", "The rest of the states lies in shells that aren't named, such as most elements' outer s, or in no orbital, as between the atoms. Most metals' empty p shells aren't projected on, so their neighbours' counts and shares take in part of that weight.", "The empty d shell of Ba is projected on for the shares, and not for the counts.", "The d shell of Ba is wide enough to take in part of the neighbours' states, so its weight in the filled states can be too high.", "These states are calculated without spin–orbit coupling, which would split Ba 5p, In 5p and Sb 5p.", "The remaining notes are on the crystal's structure and ground state.", "The gap of an oxide of Zn, Cd, In or tetravalent Sn in r²SCAN is often half the real one."], "values": {"filled_shells": {"Ba 5p": {"electrons_per_atom": 5.9, "centre_eV": -10.31, "lower_mark_eV": -10.5, "upper_mark_eV": -9.3}, "In 5s": {"electrons_per_atom": 0.5, "centre_eV": -5.65, "lower_mark_eV": -8.5, "upper_mark_eV": -2.7}, "In 5p": {"electrons_per_atom": 0.8, "centre_eV": -3.71, "lower_mark_eV": -8.6, "upper_mark_eV": -1.4}, "Sb 5s": {"electrons_per_atom": 0.7, "centre_eV": -7.67, "lower_mark_eV": -9.3, "upper_mark_eV": -6.3}, "Sb 5p": {"electrons_per_atom": 1.1, "centre_eV": -4.29, "lower_mark_eV": -5.9, "upper_mark_eV": -2.4}, "O 2p": {"electrons_per_atom": 5.2, "centre_eV": -1.69, "lower_mark_eV": -4.9, "upper_mark_eV": -0.4}}, "shares_within_0.3_eV_of_the_valence_band_top_percent": {"O 2p": 97, "Ba 5d": 2, "the rest": 1}, "shares_within_0.3_eV_of_the_conduction_band_bottom_percent": {"In 5s": 35, "Sb 5s": 27, "O 2p": 8, "the rest": 29}, "shares_of_the_highest_filled_state_percent": {"O 2p": 99, "the rest": 1}, "shares_of_the_lowest_empty_state_percent": {"In 5s": 37, "Sb 5s": 28, "O 2p": 4, "the rest": 32}}, "structure": {"cell": {"a": 8.291}, "sites": [["Ba", "8c", 0.25, 0.25, 0.25], ["In", "4a", 0, 0, 0], ["Sb", "4b", 0.5, 0.5, 0.5], ["O", "24e", 0.26, 0, 0]], "relaxed_in": "r²SCAN", "starting_structure": "a calculated one from the Materials Cloud three-dimensional crystals database, as copied in the data set Massive Atomic Diversity"}, "ground_state": {"method": "r²SCAN", "program": "our DFT code", "energy_above_hull_meV_per_atom": 0, "magnetic_order": "none"}, "notes_on_the_results": {"notes": ["The highest energy at which Ba 5p holds most of the states is −10.04 eV, and the next band begins 1.10 eV above that."]}, "run_times": {"this_property": ["Our DFT code, r²SCAN single point with density of states, 2 runs (10 atoms, 6×6×6 k-mesh, 12×12×12 k-mesh for the density of states): 4 to 5 s each on 16 vCPUs (AMD EPYC).", "Of these, the runs added for the analysis of the shells used 64 vCPU-seconds.", "Of these, the runs added for the analysis of the band edges used 80 vCPU-seconds."]}}